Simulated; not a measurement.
{"step": "Rh(acac)3* → Rh(acac)2* + acac*", "covered_by": "acac*, 2 in the cell, or 1.1 a nm²", "abbreviations": {"acac": "acetylacetonate, C5H7O2"}, "face": "Rh(211)", "about": "Part of a network of reactions for the thermal atomic layer deposition of Rh on itself. The slab was cut from the crystal at rev-vdW-DF2's lattice (a = 3.811 Å), and is 8.4 Å thick, with its lowest 50% of atoms held. It has (111) terraces three atoms wide, between (100) steps. In rev-vdW-DF2's tests of this slab with Cl, CO and an adatom, a finer k-mesh than the energies' moved an energy of adsorption by up to 0.02 eV (1.3%), a wider cell (where the site was the same) by 0.006 eV (0.4%), and more held layers by 0.03 eV (1.7%), where the percentages are of those energies' mean size. The clean slab has no moment in rev-vdW-DF2, but r²SCAN+rVV10 has a magnetic state that is 2 meV an atom lower, which isn't used.", "method": "Plane-wave PAW DFT in our DFT code. rev-vdW-DF2 made the structures and vibrations, from starts that learned potentials proposed, and r²SCAN+rVV10, optB88-vdW and RPBE are single points on those structures. optB88-vdW is close kin to rev-vdW-DF2, so their agreement shows little. RPBE has no dispersion, so it binds large fragments too weakly, to the slab and to each other. A star marks what is adsorbed. Energies are electronic, with no zero-point energy unless they say so. PET-MAD ran with D3 dispersion. The slab is Rh120, with its lowest 60 atoms held, in a cell of 1.78 nm² by 30 Å, with a dipole correction. Its k-mesh is 2×2 shifted for structures and 2×2 shifted for energies, which are extrapolated from a Gaussian smearing of 0.2 eV. Each energy had a search for lower electronic states. rev-vdW-DF2's also tested for a magnet, and the other methods have spin only where it found one. In a bond or a structure the slab's atoms are marked (s) and the layer's (l), and z is from the slab's highest atom under the layer alone. Atoms count as bonded within 1.22 times the sum of their covalent radii plus 0.1 Å, and hollows of different stacking aren't told apart. Wavenumbers are with the slab held still, so by the reduced mass the stretch of a bond to one of its atoms is too low, by up to about half where that atom is much the lighter. The layer is held still too, so the stretch of a heavy atom's bond to one of its light atoms can be several times too low. The layer's copies are spectators, and whatever the equation names is added to them. Every structure has that same count, which stay whole on the slab but are arranged anew, and its energy is taken against the layer alone, as its own search arranged it, which needn't be the lowest way. What is added can squeeze the spectators into the rest of a small cell, which can cost more than on a wide face at this coverage. Only a metal atom that is added, bare or in a complex, may bond to spectators, and not if one of its ligands is their like. Any other bond to one counts as another species, and so as another step. Whether such a layer would form, or last at a process's temperature, isn't tested here. Each reactant and product is at its lowest found, in a cell of its own with the whole layer. But Rh(acac)3* was sought by landing the free molecule, so a lower form may lie behind a barrier. A path may pass through such a form, and the values still count from the given one.", "the_layer_alone_in_rev-vdW-DF2": {"copies_by_their_bonds": {"C to 1 Rh (×2); O to 1 Rh (×2)": 2}}, "search": "The learned potential PET-MAD began 32 scans, tried tops in 144 further arrangements of the spectators, and refined the lowest. DFT tried 2 of its lowest paths, and a lower one may exist. Moves between sites, of the spectators too, are taken to be faster than the step.", "known_errors": ["Against 15 barriers of small molecules on Ru, Rh, Ir and NiAl, derived from measurements (three are those of functionals that match molecular beams, one of them RPBE), the mean absolute error was 0.41 eV (46% of the mean size) in rev-vdW-DF2, 0.50 (55%) in r²SCAN+rVV10, 0.35 (39%) in optB88-vdW and 0.16 (18%) in RPBE. On average rev-vdW-DF2 put the 7 from the gas 0.56 eV (77%) too low, the 5 splittings on the surface 0.29 eV (31%) too low and the 3 recombinations 0.28 eV (22%) too high. In rev-vdW-DF2, 29 differences between them of over 0.2 eV (0.87 on average) were 58% off, and 86% had the right sign. So rev-vdW-DF2 missed our pass mark (0.2 eV and 25%, with differences under 50% off and 85% right in sign). RPBE met it. Trends between faces are barely tested. No measured case had a halogen, a precursor or a large ligand, or was on Mo or a silicide.", "In all 26 whole reactions that were checked against tabulated enthalpies (of metal halides, carbonyls and RuO₄), all four methods put the way from the gaseous precursor to the film too far uphill, by a mean 1.6 to 1.9 eV a molecule (47% to 57% of the mean size). Their spread doesn't show this error, and how it's shared among the steps is unknown.", "That check is of clean faces. Among spectators only two values were checked, water's binding among O on Ru and CO's barrier to burning among O on Rh (with 0.44 of a layer, against the measured 0.5), and the mean absolute error was 0.18 eV (20% of the mean size) in rev-vdW-DF2, 0.33 (37%) in r²SCAN+rVV10, 0.18 (21%) in optB88-vdW and 0.27 (30%) in RPBE. These are too few for a pass.", "A lower arrangement may exist. A fragment that is no step's reactant has seldom had such a start.", "Of 161 random states and tops on covered faces, a search twice as long from another seed found one lower by over 0.1 eV for 29 (18%), by 1.12 eV at most, and only a higher one for 25. It found one for 1 of the 2 that had none.", "In 14 random cases with no spin in the narrower cells, VASP's r²SCAN+rVV10 gave the saddles' heights over their two ends within 0.008 eV of this program's on average (1.0% of their mean size), and 0.04 eV at worst."], "outcome": "The top is a saddle that was converged on DFT's forces, with a negative curvature along its mode. DFT relaxations from its two sides gave the structures before and after it. Those could stop at 0.05 eV/Å, so either may be a shelf and no true minimum. It's the highest point of a path of several stages, not all of which DFT followed. The reactants are still whole on both sides of this saddle, so it only changes how they're bound. A further search went on from there towards the products, and its top lies 0.34 eV lower in rev-vdW-DF2.", "top_above_the_reactants_eV": {"covered": {"rev-vdW-DF2": 1.38, "r²SCAN+rVV10": 1.37, "optB88-vdW": 1.37, "RPBE": 1.96, "range": "0.59 eV, 39% of their mean size (0.01 eV without RPBE)"}, "clean": {"rev-vdW-DF2": 1.03, "r²SCAN+rVV10": 0.88, "optB88-vdW": 1.08, "RPBE": 2.02}}, "top_above_the_free_molecule_eV": {"covered": {"rev-vdW-DF2": -1.3, "r²SCAN+rVV10": -1.93, "optB88-vdW": -1.58, "RPBE": 2.72, "range": "4.65 eV, 247% of their mean size (0.63 eV without RPBE)", "signs": "differ, but only by RPBE's"}, "clean": {"rev-vdW-DF2": -1.8, "r²SCAN+rVV10": -2.61, "optB88-vdW": -1.9, "RPBE": 2.05}}, "rise_of_the_top_from_the_clean_face_eV": {"rev-vdW-DF2": 0.5, "r²SCAN+rVV10": 0.68, "optB88-vdW": 0.32, "RPBE": 0.67, "range": "0.36 eV, 66% of their mean size (0.36 eV without RPBE)", "signs": "agree"}, "rates": {"about": "By transition-state theory, at kT/h over the highest in free energy of the top and the two sides, with no tunnelling, diffusion or count of equivalent paths. Where two fragments meet, a constant is per site, and is to be multiplied by both coverages. The adsorbate's atoms vibrate harmonically on a rigid slab, with imaginary modes and those under 50 cm⁻¹ raised to that, which understates the entropy of what is loosely bound. They leave out the layer's own vibrations and the entropy of its arrangements. The products apart have no energy here, so no rise to them is counted.", "°C": [200, 300, 400], "forward": {"rev-vdW-DF2_zero_point_change_to_the_top_eV": -0.06, "rev-vdW-DF2_prefactor_over_the_top_at_300_°C_per_s": "2.6e+13", "log10_rate_constant_per_s": {"rev-vdW-DF2": [-0.7, 1.8, 3.6], "r²SCAN+rVV10": [-0.6, 1.9, 3.7], "optB88-vdW": [-0.6, 1.9, 3.6], "RPBE": [-6.9, -3.3, -0.8], "range": [6.3, 5.2, 4.5], "range_without_RPBE": [0.1, 0.1, 0.1]}}, "from_the_gas": {"about": "Of an ideal gas that is trapped at every collision, and then either leaves or takes this step, on 15 sites a nm². It assumes a free way to where the path begins, which may be a ready hole in the layer, so the real chance may be orders of magnitude lower.", "collisions_per_site_and_s_at_10_Pa": [4000.0, 3700.0, 3400.0], "log10_chance_per_collision_if_the_way_in_is_free": {"rev-vdW-DF2": [0.0, 0.0, 0.0], "r²SCAN+rVV10": [0.0, 0.0, 0.0], "optB88-vdW": [0.0, 0.0, 0.0], "RPBE": [-36.1, -31.1, -27.6], "range": [36.1, 31.1, 27.6], "range_without_RPBE": [0.0, 0.0, 0.0]}}}, "in_rev-vdW-DF2": {"apart": {"Rh(acac)3*": "C to 1 Rh (×4); O to 1 Rh"}, "along_the_path": {"before": {"eV_against_the_top_on_the_structures_mesh": -0.96, "parting_Rh1–O15_Å": 2.01, "bonded": "C to 1 Rh (×4); O to 1 Rh"}, "top": {"eV_against_the_top_on_the_structures_mesh": 0.0, "parting_Rh1–O15_Å": 2.03, "bonded": "Rh to 1 Rh; C to 2 Rh; C to 1 Rh (×3); O to 1 Rh"}, "after": {"eV_against_the_top_on_the_structures_mesh": -0.04, "parting_Rh1–O15_Å": 2.03, "bonded": "Rh to 1 Rh; C to 2 Rh; C to 1 Rh (×3); O to 1 Rh"}}, "at_the_top": {"bonds_to_the_slab_Å": {"Rh1–Rh(s)": [2.95], "C22–Rh(s)": [2.22, 2.49], "C24–Rh(s)": [2.51], "C36–Rh(s)": [2.17], "C38–Rh(s)": [2.17], "O43–Rh(s)": [2.07]}, "own_bonds_Å": {"C2–C6": 1.51, "Rh1–O7": 2.03, "C6–O7": 1.28, "C6–C8": 1.4, "C8–C10": 1.41, "C10–C11": 1.51, "Rh1–O15": 2.03, "C10–O15": 1.28, "C16–C20": 1.49, "C20–O21": 1.25, "C20–C22": 1.47, "C22–C24": 1.46, "C24–C25": 1.51, "Rh1–O29": 2.03, "C24–O29": 1.29, "C30–C34": 1.49, "Rh1–O35": 2.0, "C34–O35": 1.27, "C34–C36": 1.44, "C36–C38": 1.44, "C38–C39": 1.5, "Rh1–O43": 2.01, "C38–O43": 1.38}, "bader_charge_e": -0.29, "bader_charges_e": {"Rh1": 1.25, "C2": 0.02, "C6": 0.73, "O7": -1.02, "C8": -0.05, "C10": 0.76, "C11": 0.02, "O15": -1.05, "C16": -0.02, "C20": 0.88, "O21": -1.09, "C22": -0.2, "C24": 0.74, "C25": 0.01, "O29": -1.06, "C30": 0.0, "C34": 0.78, "O35": -1.05, "C36": -0.1, "C38": 0.47, "C39": 0.03, "O43": -0.97}, "work_function_eV": {"the_layer_alone": 4.69, "with_it": 3.71}, "wavenumbers_cm-1": "76i 21 39 45 56 59 67 75 80 86 89 95 106 109 120 127 131 153 160 168 174 179 191 207 217 230 238 246 253 260 263 281 302 304 346 372 380 401 415 425 434 458 481 524 539 542 566 592 607 612 644 648 671 677 767 770 788 836 889 896 901 923 932 965 978 981 987 989 1000 1000 1001 1009 1011 1012 1014 1105 1114 1187 1190 1206 1250 1252 1305 1331 1333 1335 1342 1343 1345 1386 1391 1394 1396 1399 1402 1404 1411 1415 1416 1421 1424 1432 1448 1451 1469 1505 1508 1540 2734 2869 2909 2911 2925 2947 2958 2970 2972 2978 2993 3013 3014 3022 3024 3034 3045 3048 3051 3052 3107", "to_the_nearest_spectators_Å": ["H28–H(l) 2.06", "H19–O(l) 2.30"], "structure_Å": "Rh1 0.00 0.00 2.79; C2 -0.48 -1.74 6.69; H3 -1.58 -1.70 6.76; H4 -0.04 -1.50 7.67; H5 -0.20 -2.76 6.41; C6 -0.01 -0.78 5.62; O7 -0.52 -1.02 4.47; C8 0.88 0.24 5.94; H9 1.21 0.30 6.98; C10 1.38 1.23 5.07; C11 2.25 2.33 5.62; H12 2.79 2.00 6.52; H13 1.62 3.19 5.90; H14 2.97 2.67 4.86; O15 1.15 1.32 3.81; C16 1.36 4.20 2.39; H17 2.41 3.89 2.31; H18 1.11 4.41 3.44; H19 1.22 5.14 1.83; C20 0.48 3.12 1.85; O21 0.96 2.08 1.34; C22 -0.98 3.28 1.85; H23 -1.35 4.33 2.03; C24 -1.90 2.31 2.43; C25 -3.32 2.77 2.67; H26 -3.60 3.62 2.03; H27 -3.41 3.07 3.73; H28 -4.00 1.93 2.50; O29 -1.62 1.19 3.01; C30 2.86 -3.15 2.41; H31 3.34 -2.97 3.39; H32 3.53 -2.72 1.64; H33 2.77 -4.22 2.21; C34 1.55 -2.43 2.37; O35 1.61 -1.18 2.58; C36 0.35 -3.19 2.16; H37 0.41 -4.24 2.47; C38 -0.97 -2.66 1.93; C39 -2.18 -3.43 2.36; H40 -3.04 -3.25 1.70; H41 -2.46 -3.11 3.38; H42 -1.98 -4.51 2.36; O43 -1.20 -1.31 1.84; Rh(s) -0.65 -0.59 -0.03; Rh(s) -1.67 4.73 -0.05; Rh(s) -1.23 2.05 0.02; Rh(s) -0.07 -3.25 0.04; H(l) -5.91 1.48 1.87; O(l) 2.05 7.22 1.29"}}, "notes": ["On the clean face, the reactants are still whole on both sides of the saddle, so it only changes how they're bound.", "In RPBE the reactant lies above the free molecule at this structure, so barriers and rates from that state mean little there."], "doubts": ["The barrier to getting through the layer from the gas has no estimate here, and may be what limits this step."], "run_times": ["a search for a fragment's layers with the learned potential PET-MAD (260 atoms): 11,988 s on 16 vCPUs (AMD EPYC).", "anneals by molecular dynamics, and relaxations with a learned potential, and not DFT (148 atoms): 128 s on one shared H100.", "relaxations with a learned potential, and not DFT (148 atoms): 3 s on one shared H100.", "rev-vdW-DF2 relaxation of a slab in our DFT code, 4 runs (148 atoms): 413 to 619 s each on 16 vCPUs (AMD EPYC).", "rev-vdW-DF2 single point on a slab in our DFT code, with a search for lower electronic states, 4 runs (148 to 191 atoms): 102 to 864 s each on 16 vCPUs (AMD EPYC).", "a search for a fragment's poses with the learned potential PET-MAD (163 atoms): 2,488 s on 16 vCPUs (AMD EPYC).", "a search for a step's saddles with the learned potential PET-MAD, 3 runs (163 to 191 atoms): 6,544 to 7,910 s each on 16 vCPUs (AMD EPYC, Intel Xeon).", "a search for a fragment's poses among spectators with the learned potential PET-MAD (191 atoms): 1,362 s on 16 vCPUs (Intel Xeon).", "rev-vdW-DF2 search for a saddle and its ends in our DFT code, with the learned potential PET-MAD choosing the steps, 2 runs (191 atoms): 2,370 to 4,588 s each on 16 vCPUs (AMD EPYC, Intel Xeon).", "r²SCAN+rVV10 single point on a slab in our DFT code, with a search for lower electronic states, 2 runs (148 to 191 atoms): 448 to 1,271 s each on 16 vCPUs (AMD EPYC, Intel Xeon).", "optB88-vdW single point on a slab in our DFT code, with a search for lower electronic states, 2 runs (148 to 191 atoms): 169 to 293 s each on 16 vCPUs (Intel Xeon).", "RPBE single point on a slab in our DFT code, with a search for lower electronic states, 2 runs (148 to 191 atoms): 126 to 138 s each on 16 vCPUs (AMD EPYC, Intel Xeon).", "rev-vdW-DF2 force constants of an adsorbate by finite differences in our DFT code, 8 runs (191 atoms): 1,886 to 5,322 s each on 16 vCPUs (AMD EPYC, Intel Xeon)."]}